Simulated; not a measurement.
{"formula": "KPbTbCl6", "space_group": "P-31c", "property": "effective masses", "method": {"name": "r²SCAN+rVV10 without spin–orbit coupling or phonons, as the bare bands' conductivity masses, averaged over each edge's carriers at 300 K", "program": "Our DFT code and BoltzTraP2 26.3.1"}, "notes": ["A carrier's mass is the harmonic mean over directions.", "The distance to the next band is the least at one k-point, among the states within 0.1 eV of the edge.", "Spin–orbit coupling on its heavy atoms can change the masses markedly.", "Real 4f levels, which are left out, can lie within the gap, and then take the place of a band edge.", "Coordinates of k are in the reciprocal axes of the conventional cell.", "The remaining notes are on the crystal's structure and ground state.", "Tb is calculated as trivalent, with its 4f electrons held in the core, so their moment and levels are left out. Its PAW file is pslibrary's, regenerated with an added f projector that was set by agreement with VASP.", "The gap in r²SCAN+rVV10 is usually too narrow, but the 4f levels that are left out, above all Pr's and Tb's, can really lie inside a wide gap, and make the real one narrower still.", "With spin–orbit coupling a gap in r²SCAN+rVV10 is usually too narrow, so it needn't be nearer the real one than the gap without.", "The ground state's values with spin–orbit coupling are our DFT code's without it, plus the changes that VASP finds in r²SCAN, since our DFT code can't add it with our PAW files that hold 4f electrons in the core."], "caution": "Some of these results are doubtful; see the notes after them.", "values": {"electron_mass_mₑ": 2.9, "electron_masses_by_direction_mₑ": {"in the ab plane": 2.7, "along c": 3.5}, "electron_density_of_states_mass_mₑ": 2.8, "effective_density_of_conduction_states_at_300_K_per_cm3": 1.1e+20, "conduction_bottom_at": "Γ", "distance_to_the_next_conduction_band_eV": 0.0, "hole_mass_mₑ": 13, "hole_masses_by_direction_mₑ": {"in the ab plane": 12, "along c": 14}, "hole_density_of_states_mass_mₑ": 16, "effective_density_of_valence_states_at_300_K_per_cm3": 1.6e+21, "valence_top_at": "near k = (0.2, 0.2, 0)", "distance_to_the_next_valence_band_eV": 0.0}, "structure": {"cell": {"a": 7.257, "c": 12.55}, "sites": [["K", "2b", 0, 0, 0], ["Pb", "2c", "1/3", "2/3", 0.25], ["Tb", "2d", "2/3", "1/3", 0.25], ["Cl", "12i", 0.0244, 0.3752, 0.6296]], "relaxed_in": "r²SCAN+rVV10", "starting_structure": "a calculated one from the Alexandria database"}, "ground_state": {"method": "r²SCAN+rVV10", "program": "our DFT code", "energy_above_hull_meV_per_atom": 51, "magnetic_order_without_4f_moments": "none"}, "notes_on_the_results": {"notes": ["The remaining notes are on the crystal's structure and ground state.", "The ground state's band edges weren't searched for again with spin–orbit coupling, so its gap with that may be too wide."], "on_the_method": {"known_error": "We have no test on bands as narrow as its holes', whose masses depend strongly on the functional, and whose real carriers often hop as small polarons."}}, "run_times": {"this_property": ["Our DFT code, r²SCAN+rVV10 single point with band energies, 5 runs (18 atoms, 32 k-points): from 8 s (bands at 26 k-points) to 71 s (bands at 320 k-points) on 16 vCPUs (Intel Xeon), summing to 2.7 min.", "Our DFT code, r²SCAN+rVV10 single point with band energies (18 atoms, 32 k-points, bands at 1 k-point): 20 s on 4 vCPUs (Intel Xeon).", "BoltzTraP2, band interpolation and Boltzmann transport (18 atoms, 10 bands, 136 irreducible k-points): 6 s on 4 vCPUs (AMD EPYC).", "Together these used 44 vCPU-minutes."]}}